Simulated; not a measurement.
{"title": "NH₃(g) → NH₂* + H*, at two bonded surface atoms (bare In and bare P) on InP(110)", "sort": "dissociative adsorption", "process": "epitaxy on InP from the vapour, or its doping, pretreatment or contamination", "equation": "NH₃(g) → NH₂* + H*", "surface": "InP(110): unreconstructed, and the face of cleavage rather than the usual one of growth. It is clean. The site is two bonded surface atoms (In and P), which are bare. In the equation, * marks a group on the surface.", "molecules": ["ammonia"], "series": [{"series": "dissociative adsorption, as the reaction changes (crystal: InP; face: (110); cover of the other sites: none; at two bonded surface atoms (bare In and bare P))", "what_changes": "the reaction", "here": "NH₃(g) → NH₂* + H*"}, {"series": "dissociative adsorption, as the face changes (reaction: NH₃(g) → NH₂* + H*; crystal: InP; cover of the other sites: none)", "what_changes": "the face", "here": "(110), at two bonded surface atoms (bare In and bare P)"}, {"series": "dissociative adsorption, as the crystal changes (reaction: NH₃(g) → NH₂* + H*; face: (110); cover of the other sites: none; site: two bonded surface atoms)", "what_changes": "the crystal", "here": "InP, at two bonded surface atoms (bare In and bare P)"}], "method": {"slab": "The slab has 5 atomic layers, and was built at the bulk's r²SCAN+rVV10 lattice constants. Its lowest layer is held, as is the underside's ending of H. The top's reconstruction and cover were chosen, and weren't tested against others. For this record DFT relaxed all but the 24 held atoms of the slab's 72 (In₃₀P₃₀H₁₂), in a periodic cell of 12.49 by 11.77 Å at 90° (1.47 nm²) that is 25 Å high. Any DFT that went into making the slab beforehand, as for its lattice constants, was done in our DFT code, another plane-wave PAW code.", "dft": "Plane-wave PAW DFT in VASP 6.6.1, with a cutoff of 500 eV, a 2×2 mesh of k-points shifted from Γ by 0.5 and 0.5 of a step, Gaussian smearing of 0.02 eV and a dipole correction. Each gas is one molecule in a box, at the same cutoff. The PAW datasets are VASP's H_GW, In_d, N_GW_new and P_h, whose projectors are applied in real space on slabs. Structures were converged on r²SCAN+rVV10's own forces, to 0.03 eV/Å unless a doubt says otherwise, by our optimiser, in which a learned potential only chooses the next point. Each energy is then a single point from a fresh start, with its total moment held at a whole number. Where a closed shell on a slab had orbitals that polarise easily, or a narrow gap, a start with opposed moments was tried too, and a triplet if that won, if the gap was narrow or, in r²SCAN+rVV10, if one atom had filled and empty levels close together. A molecule with a small gap was tried at other total moments. Other methods began from r²SCAN+rVV10's moments, and on a slab kept an open shell's total. The lowest state is given, and that search can miss a lower one. The values in HSE06-D3(BJ), rev-vdW-DF2 and RPBE are such single points on r²SCAN+rVV10's structures, and not those methods' own minima or saddles. RPBE has no dispersion term, so can put a state that dispersion binds, as it does a large adsorbed molecule, far too high. Short launches in RPBE start each run, seed its spins, and print the charges of r²SCAN+rVV10's orbitals, which they then hold still. Their energies and forces, of which VASP can warn, aren't used.", "search": "Paths were searched with the potential PET-MAD (PET-MAD-S 1.6, learned from r²SCAN without spin), with D3(BJ) added. From 2 choices of reacting atoms it relaxed 101 poses with the bonds half made, tried to climb from 17 of them to saddles, and drove the bonds from 10 other starts, and found 14 paths, repeats included. The choices were of these sorts: NH₂ goes to the In atom and H to the P atom; NH₂ goes to the P atom and H to the In atom. 4 of the lowest paths were then tried in DFT. The record gives one that runs downhill from the gas if there is one, and otherwise the lowest, preferring those without side reactions. Each saddle has a negative curvature in DFT, and was followed down on both sides. A lower path, or another reaction altogether, may exist. Any barrier between the gas and the path's start wasn't searched for in DFT.", "zero_point_terms": "They are harmonic, from the vibrations of 10 atoms at and around the reacting bonds, with all the others held. Each is for r²SCAN+rVV10's own states, and needn't suit a method whose value is between others. DFT's are from central differences of 0.03 Å, which soften the turning of an X–H, so that a free H₂'s or HF's reads up to about 200i cm⁻¹. "}, "known_errors": ["This sort of step missed our check against measurements. Against 3 measured activation energies of hydrides' and HCl's sticking on Si(001) and Ge(001), with zero-point terms added and the lowest of our mechanisms for each, r²SCAN+rVV10 was off by 0.33 eV on average (98% of their mean size), and too low in each. On the same structures the error was 0.26 eV (77%) in HSE06-D3(BJ), 0.21 eV (62%) in rev-vdW-DF2, 0.19 eV (57%) in RPBE. An apparent activation energy of sticking is only a rough measure of the saddle's energy from the gas. These checks, and any counts of repeated searches, are from calculations in our DFT code, another code. On our DFT code's structures for 81 cases, VASP's barriers and energies differed from that code's by a mean 0.016 eV in r²SCAN+rVV10 (1.4% of their mean size), by 0.009 eV or less in HSE06-D3(BJ) and RPBE (under 1%), and by 0.031 eV in rev-vdW-DF2 (3%). In the 38 quickest of 64 cases that were repeated whole, r²SCAN+rVV10's values differed by a median 0.013 eV (1%). But three of those searches ended with another path or site, and had values up to fourfold, or 1.5 eV, apart.", "In 94 random steps of this kind, a second search with two to four times the tries found a path more than 0.1 eV lower, or one with no barrier, in 6, where barriers averaged 1.0 eV. Six slower ones hadn't ended, and neither search can find a mechanism that wasn't among its routes.", "In our DFT code, a finer k-mesh moved barriers and reaction energies by under 0.01 eV on average (under 1%), and by 0.17 eV at most.", "Energies are electronic ones, extrapolated to no smearing, with no zero-point, thermal or entropy terms and no spin–orbit coupling. They hold for this slab and coverage, and the slab's size wasn't varied for this case."], "reacting_bonds": {"site_and_mechanism": "NH₂ goes to the In atom and H to the P atom", "bonds_to_form": ["N73–In8", "H74–P4"], "bonds_to_break": ["N73–H74"]}, "outcome": "Two saddles were found on the path.", "values": [{"quantity": "barrier", "definition": "The energy of saddle 2 less that of the path's start. It's the path's largest rise from a minimum to a later saddle.", "eV": {"r²SCAN+rVV10": 2.01, "HSE06-D3(BJ)": 2.16, "rev-vdW-DF2": 1.83, "RPBE": 1.93}, "agreement": "The slab's 3 methods with dispersion span 0.33 eV, or 16% of r²SCAN+rVV10's value.", "zero_point_term_to_add_eV": {"r²SCAN+rVV10": -0.14}}, {"quantity": "saddle's energy from the gas", "definition": "The energy of saddle 2 less that of the reactants apart. It's negative where the saddle lies below the gas's level.", "eV": {"r²SCAN+rVV10": 0.74, "HSE06-D3(BJ)": 0.89, "rev-vdW-DF2": 0.71, "RPBE": 1.22}, "agreement": "The slab's 3 methods with dispersion agree on the sign, and span 0.18 eV, or 24% of r²SCAN+rVV10's value. RPBE, without dispersion, has the same sign as r²SCAN+rVV10.", "zero_point_term_to_add_eV": {"r²SCAN+rVV10": -0.04}}, {"quantity": "reverse barrier", "definition": "The energy of saddle 2 less that of the path's end. It's the largest such rise on the way back from the path's end.", "eV": {"r²SCAN+rVV10": 0.23, "HSE06-D3(BJ)": 0.19, "rev-vdW-DF2": 0.19, "RPBE": 0.23}, "agreement": "The slab's 3 methods with dispersion span 0.04 eV, or 17% of r²SCAN+rVV10's value.", "zero_point_term_to_add_eV": {"r²SCAN+rVV10": -0.02}}, {"quantity": "adsorption energy", "definition": "The energy of the path's start less that of the reactants apart. It's negative where the gas binds, before it reacts. Only places near the reacting sites were searched.", "eV": {"r²SCAN+rVV10": -1.26, "HSE06-D3(BJ)": -1.26, "rev-vdW-DF2": -1.12, "RPBE": -0.71}, "agreement": "The slab's 3 methods with dispersion agree on the sign, and span 0.14 eV, or 11% of r²SCAN+rVV10's value. RPBE, without dispersion, has the same sign as r²SCAN+rVV10.", "zero_point_term_to_add_eV": {"r²SCAN+rVV10": 0.1}}, {"quantity": "reaction energy", "definition": "The energy of the path's end less that of the reactants apart. It's negative where the step releases energy. The product is the minimum in which this path ends, and may not be the lowest.", "eV": {"r²SCAN+rVV10": 0.52, "HSE06-D3(BJ)": 0.7, "rev-vdW-DF2": 0.52, "RPBE": 0.99}, "agreement": "The slab's 3 methods with dispersion agree on the sign, and span 0.18 eV, or 35% of r²SCAN+rVV10's value. RPBE, without dispersion, has the same sign as r²SCAN+rVV10.", "zero_point_term_to_add_eV": {"r²SCAN+rVV10": -0.01}}, {"quantity": "reaction energy to the lowest product found", "definition": "The same equation's energy, to the lowest product of a separate search over sites and conformers, which a learned potential proposed and DFT relaxed. No path to that product was calculated. This case's series take this value. Its route or site, before it relaxed: NH₂ goes to the In atom and H to the P atom. In it P4 is bonded to H74, In7, In16 and In8; In8 is bonded to N73, P5, P20 and P4; N73 is bonded to H76, H75 and In8; H74 is bonded to P4.", "eV": {"r²SCAN+rVV10": -0.16, "HSE06-D3(BJ)": -0.15, "rev-vdW-DF2": -0.07, "RPBE": 0.29}, "agreement": "The slab's 3 methods with dispersion agree on the sign, and span 0.09 eV, or 56% of r²SCAN+rVV10's value. RPBE, without dispersion, has the opposite sign to r²SCAN+rVV10."}], "rate_constants": {"about": "log₁₀ of rates in s⁻¹ over one saddle at one site, by harmonic transition-state theory. Each takes its method's energies, and r²SCAN+rVV10's quantum vibrations of the atoms that the zero-point terms cover, with those under 50 cm⁻¹ raised to that. The spread is that of the methods with dispersion. It isn't the whole error, since tunnelling, other paths, anharmonic motion and the other atoms' entropy are left out. None is given where a barrier is too low for the theory, or from a molecule that the method binds by under 3kT. They haven't been checked against measurements, and aren't rates of growth or etching.", "tables": [{"of": "From the gas over saddle 2. It's for a free site and an ideal gas at 1 Torr, and holds while adsorbed molecules mostly desorb again. None is given where they would mostly fill the site.", "rates": [{"celsius": 400, "log10_per_second": {"r²SCAN+rVV10": -3.1, "HSE06-D3(BJ)": -4.3, "rev-vdW-DF2": -2.9, "RPBE": -6.7}, "spread_in_decades": 1.4}, {"celsius": 550, "log10_per_second": {"r²SCAN+rVV10": -2.1, "HSE06-D3(BJ)": -3.0, "rev-vdW-DF2": -1.9, "RPBE": -5.0}, "spread_in_decades": 1.1}, {"celsius": 700, "log10_per_second": {"r²SCAN+rVV10": -1.4, "HSE06-D3(BJ)": -2.1, "rev-vdW-DF2": -1.2, "RPBE": -3.8}, "spread_in_decades": 0.9}]}, {"of": "From the path's start over saddle 2. The molecule can desorb instead, so this doesn't rank gases by how readily they react.", "rates": [{"celsius": 400, "log10_per_second": {"r²SCAN+rVV10": -1.8, "HSE06-D3(BJ)": -2.9, "rev-vdW-DF2": -0.5, "RPBE": -1.2}, "spread_in_decades": 2.4}, {"celsius": 550, "log10_per_second": {"r²SCAN+rVV10": 0.8, "HSE06-D3(BJ)": -0.1, "rev-vdW-DF2": 1.9, "RPBE": 1.3}, "spread_in_decades": 2.0}, {"celsius": 700, "log10_per_second": {"r²SCAN+rVV10": 2.6, "HSE06-D3(BJ)": 1.8, "rev-vdW-DF2": 3.5, "RPBE": 3.0}, "spread_in_decades": 1.7}]}, {"of": "Backwards from the path's end over saddle 2.", "rates": [{"celsius": 400, "log10_per_second": {"r²SCAN+rVV10": 10.8, "HSE06-D3(BJ)": 11.1, "rev-vdW-DF2": 11.1, "RPBE": 10.8}, "spread_in_decades": 0.3}, {"celsius": 550, "log10_per_second": {"r²SCAN+rVV10": 11.1, "HSE06-D3(BJ)": 11.3, "rev-vdW-DF2": 11.3, "RPBE": 11.1}, "spread_in_decades": 0.2}, {"celsius": 700, "log10_per_second": {"r²SCAN+rVV10": 11.3, "HSE06-D3(BJ)": 11.5, "rev-vdW-DF2": 11.5, "RPBE": 11.3}, "spread_in_decades": 0.2}]}]}, "notes": ["HSE06-D3(BJ)'s exact exchange is on VASP's coarser grid (PRECFOCK = Fast). "], "states": {"about": "All of these are r²SCAN+rVV10's, unless a key names another method. An atom's number is its place in the cell, and a bonded neighbour is any atom within about 1.3 times the sum of the covalent radii, which at a saddle can be a mere contact. Energies count from the surface before the step, with any arriving gas far away. An imaginary wavenumber is from DFT's curvature along a direction that the optimiser's model gave, so its size is roughly a lower limit. Stiff vibrations are the harmonic ones above 1300 cm⁻¹, of the atoms around the reacting bonds alone. A slab's gap and edges are those of the whole thin slab at its k-points, surface states and underside included, so they aren't the material's own. Those points omit Γ, so they can overstate even the slab's gap, and serve only to compare states. Where a molecule has no bound empty level, its LUMO is a state of its box. The dipole is the whole cell's, and is positive where its positive end is on top. Bader's charges are from VASP's smooth valence density, in basins that critic2 found, and in tests lay up to 0.23 e from those of our DFT code (about 6% of Si's, and 10% of H's). ", "in_order": [{"state": "the surface before the step", "is": "a minimum", "bonded_neighbours_Å": {"P4": "In7 2.51, In8 2.51, In16 2.57", "In8": "P5 2.51, P4 2.51, P20 2.52"}, "bader_charges_e": {"P4": -0.8, "In8": 0.84}, "gap_eV": {"r²SCAN+rVV10": 1.96, "HSE06-D3(BJ)": 2.37}, "band_edges_from_the_vacuum_eV": {"r²SCAN+rVV10": {"highest_filled": -5.61, "lowest_empty": -3.66}, "HSE06-D3(BJ)": {"highest_filled": -5.83, "lowest_empty": -3.46}}, "dipole_e_Å": -0.01}, {"state": "the arriving gas", "is": "a molecule of NH₃", "lengths_Å": {"N73–H74": 1.01}, "stiff_vibrations_per_cm": [1666, 1666, 3452, 3574, 3576], "bonded_neighbours_Å": {"N73": "H75 1.01, H76 1.01, H74 1.01", "H74": "N73 1.01"}, "bader_charges_e": {"N73": -1.25, "H74": 0.42}, "homo_lumo_gap_eV": {"r²SCAN+rVV10": 6.2, "HSE06-D3(BJ)": 6.75}}, {"state": "the path's start", "is": "a minimum", "energy_eV": -1.26, "lengths_Å": {"N73–In8": 4.47, "H74–P4": 2.73, "N73–H74": 1.02}, "stiff_vibrations_per_cm": [1628, 1643, 3323, 3401, 3527], "bonded_neighbours_Å": {"P4": "In8 2.51, In7 2.52, In16 2.58", "In8": "P20 2.51, P5 2.51, P4 2.51", "N73": "H76 1.02, H75 1.02, H74 1.02, In2 2.33", "H74": "N73 1.02"}, "bader_charges_e": {"P4": -0.86, "In8": 0.84, "N73": -1.31, "H74": 0.47, "sum over the atoms from the gas": 0.09}, "gap_eV": {"r²SCAN+rVV10": 1.99, "HSE06-D3(BJ)": 2.41}, "dipole_e_Å": 0.37, "other_bonds_since_the_reactants": "In2–N73 formed"}, {"state": "saddle 1", "is": "a saddle", "energy_eV": 0.11, "lengths_Å": {"N73–In8": 4.33, "H74–P4": 1.5, "N73–H74": 1.88}, "angles_deg": {"H74–N73–In8": 45, "N73–H74–P4": 155}, "imaginary_wavenumber_per_cm": 230, "stiff_vibrations_per_cm": [1535, 1616, 3416, 3495], "bonded_neighbours_Å": {"P4": "H74 1.50, In8 2.53, In7 2.57, In16 2.60", "In8": "P5 2.47, P20 2.48, P4 2.53", "N73": "H76 1.02, H75 1.02, In2 2.16", "H74": "P4 1.50"}, "bader_charges_e": {"P4": -0.53, "In8": 0.86, "N73": -1.31, "H74": -0.04, "sum over the atoms from the gas": -0.54}, "gap_eV": {"r²SCAN+rVV10": 1.88, "HSE06-D3(BJ)": 2.31}, "dipole_e_Å": 0.14, "other_bonds_since_the_reactants": "In2–N73 formed"}, {"state": "intermediate 1", "is": "a minimum", "energy_eV": 0.07, "lengths_Å": {"N73–In8": 4.52, "H74–P4": 1.42, "N73–H74": 2.59}, "other_bonds_since_the_reactants": "In2–N73 formed"}, {"state": "saddle 2", "is": "a saddle", "energy_eV": 0.74, "lengths_Å": {"N73–In8": 2.72, "H74–P4": 1.41, "N73–H74": 2.88}, "angles_deg": {"H74–N73–In8": 68, "N73–H74–P4": 100}, "stiff_vibrations_per_cm": [1531, 2404, 3405, 3472], "bonded_neighbours_Å": {"P4": "H74 1.41, In8 2.48, In7 2.57, In16 2.64", "In8": "P5 2.43, P4 2.48, P20 3.06", "N73": "H75 1.02, H76 1.02, In2 2.23", "H74": "P4 1.41"}, "bader_charges_e": {"P4": -0.16, "In8": 0.96, "N73": -1.34, "H74": -0.43, "sum over the atoms from the gas": -0.98}, "gap_eV": {"r²SCAN+rVV10": 1.81, "HSE06-D3(BJ)": 2.24}, "dipole_e_Å": 0.29, "other_bonds_since_the_reactants": "In2–N73 formed, and In8–P20 parted"}, {"state": "the path's end", "is": "a minimum", "energy_eV": 0.52, "lengths_Å": {"N73–In8": 2.23, "H74–P4": 1.42, "N73–H74": 3.18}, "stiff_vibrations_per_cm": [1533, 2361, 3416, 3501], "bonded_neighbours_Å": {"P4": "H74 1.42, In8 2.51, In7 2.62, In16 2.64", "In8": "N73 2.23, P5 2.44, P4 2.51", "N73": "H76 1.02, H75 1.02, In8 2.23, In2 2.30", "H74": "P4 1.42"}, "bader_charges_e": {"P4": -0.18, "In8": 1.04, "N73": -1.35, "H74": -0.45, "sum over the atoms from the gas": -0.95}, "gap_eV": {"r²SCAN+rVV10": 1.75, "HSE06-D3(BJ)": 2.17}, "dipole_e_Å": 0.43, "other_bonds_since_the_reactants": "In2–N73 formed, and In8–P20 parted"}]}, "structures": {"about": "Positions in Å of the reacting groups and the atoms that hold them, with the vacuum along +z. The slab is periodic in its plane, so two bonded atoms may be printed a cell apart. The minima and saddles are r²SCAN+rVV10's.", "the path's start": "In2 4.17 -0.31 15.52; P4 2.09 4.13 15.94; P5 6.24 4.13 15.95; In7 -0.01 5.38 15.33; In8 4.17 5.39 15.31; In16 2.10 2.85 13.70; P20 4.17 7.29 13.67; N73 4.15 1.34 17.18; H74 3.37 1.97 17.03; H75 4.99 1.92 17.11; H76 4.09 0.98 18.12", "saddle 1": "In2 4.02 -0.09 15.74; P4 2.17 4.26 15.69; P5 6.31 4.09 15.97; In7 -0.12 5.39 15.34; In8 4.37 5.45 15.28; In16 2.14 2.80 13.55; P20 4.17 7.31 13.64; N73 3.54 1.58 17.02; H74 2.51 3.06 16.51; H75 4.39 2.11 17.23; H76 3.19 1.26 17.92", "saddle 2": "In2 4.12 0.07 15.67; P4 1.82 4.28 15.61; P5 6.61 3.83 16.00; In7 -0.33 5.62 15.20; In8 4.28 4.49 15.79; In16 2.05 2.77 13.46; P20 4.16 6.99 14.03; N73 4.05 1.98 16.81; H74 1.48 3.26 16.53; H75 4.87 2.00 17.42; H76 3.26 1.93 17.46", "the path's end": "In2 4.14 -0.15 15.61; P4 1.88 4.19 15.71; P5 6.72 3.63 16.05; In7 -0.28 5.59 15.22; In8 4.28 3.64 16.19; In16 2.05 2.80 13.47; P20 4.16 7.03 14.02; N73 4.04 1.62 17.08; H74 1.31 3.12 16.44; H75 4.79 1.49 17.76; H76 3.17 1.52 17.62"}, "run_times": ["relaxations with the learned potential PET-MAD and D3(BJ) (72 atoms): 23 s on 8 vCPUs (AMD EPYC).", "search for the step's paths with the learned potential PET-MAD and D3(BJ) (76 atoms): 2,425 s on 16 vCPUs (AMD EPYC).", "r²SCAN+rVV10 relaxation in VASP, with the learned potential PET-MAD choosing the steps, 6 runs (72 to 76 atoms): 528 to 2,046 s each on 32 vCPUs (AMD EPYC, Intel Xeon).", "r²SCAN+rVV10 single point in VASP, after a rough start in RPBE, 11 runs (72 to 76 atoms): 398 to 1,329 s each on 32 vCPUs (AMD EPYC, Intel Xeon).", "r²SCAN+rVV10 relaxation of a molecule in VASP, with the learned potential PET-MAD choosing the steps (4 atoms): 162 s on 8 vCPUs (AMD EPYC).", "r²SCAN+rVV10 single point of a molecule in VASP, after a rough start in RPBE (4 atoms): 117 s on 8 vCPUs (AMD EPYC).", "r²SCAN+rVV10 search for saddles and their ends in VASP, with the learned potential PET-MAD choosing the steps (76 atoms): 11,948 s on 32 vCPUs (AMD EPYC).", "rev-vdW-DF2 single point of a molecule in VASP, after a rough start in RPBE (4 atoms): 45 s on 8 vCPUs (AMD EPYC).", "RPBE single point of a molecule in VASP, after a rough start in RPBE (4 atoms): 24 s on 8 vCPUs (AMD EPYC).", "HSE06-D3(BJ) single point of a molecule in VASP, after a rough start in RPBE (4 atoms): 23 s on 8 vCPUs (AMD EPYC).", "rev-vdW-DF2 single point in VASP, after a rough start in RPBE, 6 runs (72 to 76 atoms): 300 to 493 s each on 32 vCPUs (AMD EPYC).", "RPBE single point in VASP, after a rough start in RPBE, 6 runs (72 to 76 atoms): 251 to 619 s each on 32 vCPUs (AMD EPYC).", "HSE06-D3(BJ) single point in VASP, after a rough start in RPBE, 6 runs (72 to 76 atoms): 2,879 to 7,520 s each on 32 vCPUs (AMD EPYC, Intel Xeon).", "r²SCAN+rVV10 force constants by finite differences in VASP, 5 runs (72 to 76 atoms): 6,621 to 13,258 s each on 32 vCPUs (AMD EPYC, Intel Xeon).", "r²SCAN+rVV10 force constants by finite differences in VASP (4 atoms): 715 s on 8 vCPUs (AMD EPYC).", "search for the lowest product with the learned potential PET-MAD and D3(BJ) (76 atoms): 273 s on 16 vCPUs (AMD EPYC)."]}